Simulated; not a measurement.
{"formula": "Ba2MgIn7", "space_group": "P-4m2", "property": "optical response and colour of a metal", "method": {"name": "r²SCAN", "program": "dft", "known_error": "In our tests on 21 metals, its reflectance near 633 nm missed the measured one by 4 percentage points in the median, but by 19 to 28 in copper, TiN and AuAl₂, and in an earlier test by 38 in VN."}, "notes": ["The spectrum is that of independent particles, without local fields or spin–orbit coupling. The free electrons' damping isn't calculated, but taken as 0.1 eV. The transitions between bands are smeared by 0.1 eV, and their lifetimes, which would smooth peaks and dips, are left out.", "A reflectance is a flat surface's at normal incidence, and the colour is that of its mirror reflection in daylight. They and ε are means over polarisations. The film is free-standing and has that mean ε, and the sunlight is AM1.5G. The sphere is far smaller than the wavelength, and a value for a range is a mean over photon energy.", "The lowest plasmon is taken as the first energy at which ε₁ rises through zero with an ε₂ under 2, or under 5 if that zero is sharp. The strongest peak of energy loss can lie far higher. Over 8 eV ε₁ often grazes zero, so the plasmon can be many eV wide, and another zero could have counted. Its energy hasn't been tested against measurement."], "values": {"unscreened_plasma_energy_of_free_electrons_eV": 3.75, "least_unscreened_plasma_energy_over_polarisations_eV": 2.18, "polarisation_of_plasmon_and_onset": "across c", "lowest_plasmon_eV": 10.63, "interband_onset_eV": null, "reflectance_percent": {"450 nm": 62, "550 nm": 58, "633 nm": 59, "650 nm": 60}, "permittivity_at_633_nm": {"ε1": -2.4, "ε2": 24}, "interband_ε2": {"0.5 eV": 38, "0.75 eV": 26, "1 eV": 29, "1.25 eV": 25, "1.5 eV": 27, "2 eV": 23, "3 eV": 14, "5 eV": 4.1}, "plasmonic_quality_−ε1/ε2_at_633_nm": 0.1, "colour_CIELAB": {"L*": 81, "a*": 0, "b*": -4, "C*": 4}, "sunlight_absorbed_by_an_opaque_piece_percent": 40, "daylight_through_a_10_nm_film_percent": 18, "width_of_hyperbolic_range_eV": 0.0, "absorption_of_a_small_sphere_in_water_um2_per_um3": {"400 to 700 nm": 13, "700 to 1350 nm": 5.0}, "mean_interband_ε2_from_800_to_2500_nm": 28}, "structure": {"cell": {"a": 4.91, "c": 12.354}, "sites": [["Ba", "2g", 0, 0.5, 0.2531], ["Mg", "1a", 0, 0, 0], ["In", "1b", 0.5, 0.5, 0], ["In", "1c", 0.5, 0.5, 0.5], ["In", "1d", 0, 0, 0.5], ["In", "2g", 0, 0.5, 0.6359], ["In", "2g", 0, 0.5, 0.8661]], "relaxed_in": "r²SCAN", "starting_structure": "a calculated one from the Alexandria database"}, "ground_state": {"method": "r²SCAN", "program": "dft", "energy_above_hull_meV_per_atom": 2, "magnetic_order": "none"}, "notes_on_the_results": {"notes": ["The free electrons' plasma energy is 3.75 eV (4.3 across c and 2.2 along c). The plasmon is given for light polarised across c, where the crystal conducts best. That polarisation's ε₁ first rises through zero at 1.21 eV, but with an ε₂ of 19 that is too damped to count as a plasmon. The lowest zero that is sharp, or has little loss, is the plasmon at 10.63 eV.", "For light polarised across c, the ε₂ of the transitions between bands is already over 1 at 0.3 eV, the lowest energy that is looked at, so no onset is given. A clear window, in which it stays under 1 just above the plasmon, is looked for only where the plasmon lies under 5 eV.", "The absorption of a small sphere of it in water has no strong, clear peak between 0.5 and 5 eV, but rises to 115 μm² per μm³ by 5 eV. The sphere's plasmon needs ε₁ near −3.5 and a small ε₂.", "From 0.45 eV to 1.20 eV, ε₁ is negative for one polarisation and positive for another, and that is the widest of several such stretches. But to count as hyperbolic it has to be larger in size than ε₂ in both, and no such range is 0.05 eV wide. Within that stretch it comes nearest at 0.71 eV, where ε is −28 + 32i across c and 24 + 27i along c."]}, "run_times": {"this_property": ["r²SCAN single point with independent-particle optics (10 atoms, 196 k-points, 91 empty bands): 38 min on 4 vCPUs (AMD EPYC)."]}}